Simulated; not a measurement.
{"formula": "CuInO2", "space_group": "R-3m", "property": "surface energy and band edges", "of": {"face": "(0 1 -1 2)", "termination": "O, with CuIn at 0.57 Å beneath it as cut"}, "method": {"name": "r²SCAN on a slab, with HSE06 for the band edges that are marked so", "program": "dft", "known_error": "In our tests on ten faces, ionisation energies were on average 0.4 eV off in HSE06 and 0.8 in r²SCAN, and up to 1.1 and 1.7 too low (MgO), and seven faces' affinities 0.3 and 0.4 eV off on average, and up to 0.9 and 1.2; the surface energy is untested."}, "notes": ["The cut breaks 9.9 In–O (2.18 Å) bonds per nm², for the two new faces together.", "The slab is bare and stoichiometric. A learned potential (PET-OMat) chose its cut and starting positions, from which r²SCAN relaxed it, with its middle held. A reconstruction may have been missed.", "The remaining notes are on the crystal's structure and ground state.", "r²SCAN binds monovalent Cu in oxides too weakly against divalent Cu and the metal, by about 0.1 eV for each Cu atom in our test against measurement. So it makes Cu₂O unstable against CuO and Cu, though the real one is stable.", "r²SCAN puts Cu's and Ag's filled d levels too high, so such a compound's gap is typically 0.8 to 1.5 eV too narrow, and can close."], "structure": {"cell": {"a": 3.307, "c": 17.317}, "sites": [["Cu", "3a", 0, 0, 0], ["In", "3b", 0, 0, 0.5], ["O", "6c", 0, 0, 0.1056]], "relaxed_in": "r²SCAN", "starting_structure": "a measured one from the Crystallography Open Database", "slab": {"atoms": 32, "thickness_A": 21.8, "surface_cell": {"a": 3.31, "b": 6.08, "gamma": 90.0}}}, "values": {"surface_energy_J_per_m2": 0.8, "ionisation_energy_eV": 4.91, "electron_affinity_eV": 4.23, "ionisation_energy_hse06_eV": 5.6, "electron_affinity_hse06_eV": 3.91, "gap_at_face_eV": 0.68, "tensile_surface_stress_averaged_over_directions_N_per_m": 1.2, "outer_atoms_move_out_from_slab_middle_A": {"O": -0.04}}, "ground_state": {"method": "r²SCAN", "program": "dft", "energy_above_hull_meV_per_atom": 21, "magnetic_order": "none"}, "run_times": {"this_property": ["The learned potential PET-OMat, screening and relaxations of candidate slabs, 3 runs (at most 128 atoms): from 24 s (1 face) to 2.3 min (12 faces) on 16 vCPUs, summing to 3.5 min.", "r²SCAN relaxation in a fixed cell, 8 runs (cell with vacuum): from 71 s (24 atoms, 28 k-points, 4 steps) to 8.7 min (56 atoms, 14 k-points, 5 steps) on 16 vCPUs, summing to 32 min.", "r²SCAN single point, 10 runs (cell with vacuum): from 11 s (24 atoms, 45 k-points) to 2.0 min (80 atoms, 20 k-points) on 16 vCPUs, summing to 9.0 min.", "r²SCAN single point, 6 runs: from 7 s (4 atoms, 525 k-points) to 34 s (28 atoms, 9 k-points, cell with vacuum) on 4 vCPUs (AMD EPYC), summing to 2.2 min.", "r²SCAN single point with band energies, 4 runs (cell with vacuum): from 34 s (32 atoms, 45 k-points, bands at 28 k-points) to 11 min (80 atoms, 20 k-points, bands at 20 k-points) on 16 vCPUs (AMD EPYC), summing to 17 min.", "r²SCAN single point with band energies, 2 runs (4 atoms, bands at 1 k-point): 3 s (256 k-points) and 5 s (432 k-points) on 4 vCPUs.", "HSE06 single point with band energies (4 atoms, 256 k-points, bands at 2 k-points): 22 s on 16 vCPUs (Intel Xeon).", "HSE06 single point, 3 runs (cell with vacuum): from 86 s (24 atoms, 15 k-points) to 2.0 h (56 atoms, 9 k-points) on 16 vCPUs (AMD EPYC), summing to 2.1 h.", "HSE06 single point, unfinished (56 atoms, 10 k-points, cell with vacuum): 5.0 h on 16 vCPUs (AMD EPYC).", "Together these used 130 vCPU-hours.", "These runs were for 4 cuts of its faces together."]}}